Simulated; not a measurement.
{"formula": "Sc8SbAs3Te4", "space_group": "R-3m", "property": "Mössbauer parameters", "of": {"nucleus": "121Sb"}, "method": {"name": "r²SCAN", "program": "dft", "known_error": "In our tests its isomer shifts missed 16 measured ones by 0.5 mm/s on average, and its quadrupole couplings missed 83 measured ones of various elements, three of them Sb's, by 10% in the median."}, "notes": ["The parameters are for atoms at rest. Velocities are for the γ ray of 37.13 keV. The coupling is eQVzz, for the ground level's tabulated quadrupole moment Q of −543 mb (Stone, IAEA, INDC(NDS)-0833, 2021).", "The isomer shift is against InSb, from the density at the nucleus by a straight line that is fitted to the measured shifts of 16 sites. In our tests that line put InSb itself at +0.47 mm/s, and not at zero. How well it ranks similar crystals hasn't been tested.", "Spin–orbit coupling is left out, which can move the gradients at and beside Sb and Te. In our tests it moved some heavy elements' by next to nothing, and Bi's in Bi₂Se₃ by over half."], "caution": "Some of these results are doubtful; see the notes after them.", "values": {"sites": {"Sb": {"isomer_shift_mm_per_s": 1.54, "quadrupole_coupling_mm_per_s": -0.23, "Vzz_1e21_V_per_m2": 0.52, "asymmetry": 0, "Vzz_axis": "along c"}}}, "structure": {"cell": {"a": 8.066, "c": 20.126}, "sites": [["Sc", "6c", 0, 0, 0.2624], ["Sc", "18h", 0.1594, 0.8406, 0.5934], ["Sb", "3a", 0, 0, 0], ["As", "9e", 0.5, 0, 0], ["Te", "3b", 0, 0, 0.5], ["Te", "9d", 0.5, 0, 0.5]], "relaxed_in": "r²SCAN", "starting_structure": "a calculated one from the Alexandria database"}, "ground_state": {"method": "r²SCAN", "program": "dft", "energy_above_hull_meV_per_atom": 47, "magnetic_order": "none"}, "notes_on_the_results": {"notes": ["At Sb, a coarser mesh of k-points changes the quadrupole coupling by 0.02 mm/s.", "By Löwdin's projections, Sb's valence shell holds 1.57 s and 4.11 p electrons, of which the p orbital along the axis of Vzz holds 1.38 electrons, and the two across it 1.36 each on average. These counts move charge from anions to cations, so they compare only between sites with like neighbours, and to about 0.03 electron. In our tests an imbalance of under 0.2 electron followed the gradient poorly. In a few test crystals an s electron was worth about −19 mm/s of shift, and a p electron +1."]}, "run_times": {"this_property": ["r²SCAN single point with electric field gradients (16 atoms, 8×8×8 k-mesh): 19 s on 16 vCPUs (AMD EPYC).", "r²SCAN single point with electric field gradients (16 atoms, 6×6×6 k-mesh): 24 s on 4 vCPUs (AMD EPYC).", "r²SCAN single point (16 atoms, 700 k-points): 35 s on 16 vCPUs (AMD EPYC).", "Together these used 16 vCPU-minutes."]}}